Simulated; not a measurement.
{"formula": "Mg2MnPd4Sb", "space_group": "R-3m", "property": "altermagnetism and spin splitting", "method": {"name": "r²SCAN", "program": "dft", "known_error": "Its classing of a given order agreed with a second analysis for all 137 antiferromagnets in our tests, so it is as sure as the calculated order and structure."}, "notes": ["The values leave out spin–orbit coupling.", "The remaining notes are on the crystal's structure and ground state.", "r²SCAN can give a metal moments that are too large, or that the real one lacks, and can choose the wrong order."], "structure": {"cell": {"a": 4.497, "c": 22.213}, "sites": [["Mg", "6c", 0, 0, 0.2531], ["Mn", "3a", 0, 0, 0], ["Pd", "6c", 0, 0, 0.1226], ["Pd", "6c", 0, 0, 0.3735], ["Sb", "3b", 0, 0, 0.5]], "relaxed_in": "r²SCAN", "starting_structure": "a calculated one from the Alexandria database"}, "values": {"is_altermagnet": false, "largest_spin_moment_within_a_sphere_μB": 4.25}, "ground_state": {"method": "r²SCAN", "program": "dft", "energy_above_hull_meV_per_atom": 35, "magnetic_order": "antiferromagnetic"}, "notes_on_the_results": {"notes": ["In the calculated order, spins are parallel out to 7.79 Å, and opposed in all of the Mn–Mn pairs at 7.85 Å and in none at 8.99 Å. The real crystal's pattern can be another.", "It isn't an altermagnet, since a translation takes one spin's atoms to the other's, which makes the two spins' bands the same at every k-point. None of the orders that were searched is one."]}}